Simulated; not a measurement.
{"formula": "NaY(PO4)F", "space_group": "C2/m", "property": "elastic stiffness", "method": {"name": "r²SCAN, from the stresses under strains of about 1% with the atoms relaxed, at 0 K", "program": "dft", "known_error": "In our tests of r²SCAN on semiconductors and insulators without moments, the bulk modulus was typically 6% from the measured one (167 crystals), and the shear modulus 4%, mostly too high (57)."}, "notes": ["The constants are the independent ones, in Voigt's notation, with x along a and y in the plane of a and b.", "The first three moduli are a polycrystal's, as Hill's means of Reuss's and Voigt's bounds, and they give the sound speeds and the Debye temperature. The hydrostatic bulk modulus is a single crystal's, in the limit of zero pressure. The minimum conductivity is Cahill's estimate of what vibrations alone would carry in the same solid fully disordered, at high temperature, and isn't the crystal's.", "An elastically stable crystal can still have unstable vibrations.", "The remaining notes are on the crystal's structure and ground state.", "The gap in r²SCAN is typically 20 to 30% too narrow, by our tests."], "caution": "Some of these results are doubtful; see the notes after them.", "structure": {"cell": {"a": 8.916, "b": 6.936, "c": 6.472, "beta": 105.99}, "sites": [["Na", "4g", 0, 0.205, 0], ["Y", "4i", 0.2172, 0, 0.6175], ["P", "4i", 0.346, 0, 0.2233], ["O", "4i", 0.2411, 0, 0.992], ["O", "4i", 0.4821, 0, 0.7744], ["O", "8j", 0.1938, 0.3243, 0.6544], ["F", "4i", 0.0192, 0, 0.3096]], "relaxed_in": "r²SCAN", "starting_structure": "a calculated one from the Materials Project"}, "values": {"bulk_modulus_GPa": 114, "shear_modulus_GPa": 50.9, "young_modulus_GPa": 133, "poisson_ratio": 0.31, "elastically_stable": true, "elastic_constants_GPa": {"C11": 192, "C12": 49.3, "C13": 91.8, "C22": 251, "C23": 55.8, "C33": 189, "C44": 47.2, "C55": 74.1, "C66": 28.4, "C15": 5.2, "C25": -14.1, "C35": 4.0, "C46": -16.9}, "density_g_per_cm3": 3.9, "hydrostatic_bulk_modulus_GPa": 114, "bulk_modulus_bounds_GPa": [114, 114], "shear_modulus_bounds_GPa": [42.9, 58.9], "universal_anisotropy_index": 1.9, "bulk_over_shear_modulus": 2.24, "young_moduli_along_x_y_z_GPa": [145, 227, 141], "linear_compressibilities_along_x_y_z_per_TPa": [3.07, 2.73, 2.99], "longitudinal_sound_speed_km_per_s": 6.83, "transverse_sound_speed_km_per_s": 3.61, "mean_sound_speed_km_per_s": 4.04, "debye_temperature_K": 525, "minimum_lattice_thermal_conductivity_W_per_m_K": 1.5}, "ground_state": {"method": "r²SCAN", "program": "dft", "energy_above_hull_meV_per_atom": 2, "magnetic_order": "none"}, "notes_on_the_results": {"notes": ["The crystal is so anisotropic that its polycrystal's shear modulus, and what follows from that, is only a rough guide."]}, "run_times": {"this_property": ["r²SCAN relaxation in a fixed cell for the elastic constants, 9 runs (16 atoms, 100 k-points): from 9 s (2 steps) to 27 s (6 steps) on 16 vCPUs (AMD EPYC), summing to 2.5 min."]}}